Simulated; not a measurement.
{"formula": "CdBeS2", "space_group": "Pna2_1", "property": "electric field gradients and quadrupole couplings", "method": {"name": "r²SCAN", "program": "dft", "known_error": "In our tests on 74 crystals, 83 quadrupole couplings of various elements lay typically 10% from the measured ones, and within 25% four times in five, though small ones can be far off."}, "notes": ["The gradients are for atoms at rest. Vzz is the tensor's principal value of largest size. A coupling is the size of eQVzz/h, for the isotope's tabulated quadrupole moment Q (Stone, IAEA, INDC(NDS)-0833, 2021). A site's number counts its element's sites in the structure's order.", "The remaining notes are on the crystal's structure and ground state.", "The gap in r²SCAN is typically 20 to 30% too narrow, by our tests."], "caution": "Some of these results are doubtful; see the notes after them.", "structure": {"cell": {"a": 6.443, "b": 7.657, "c": 6.196}, "sites": [["Cd", "4a", 0.0892, 0.1223, 0], ["Be", "4a", 0.0707, 0.6257, 0.0008], ["S", "4a", 0.0502, 0.596, 0.6592], ["S", "4a", 0.1111, 0.1543, 0.5927]], "relaxed_in": "r²SCAN", "starting_structure": "a calculated one from the Alexandria database"}, "values": {"sites": {"Cd": {"Vzz_1e21_V_per_m2": 2.42, "asymmetry": 0.61}, "Be": {"Vzz_1e21_V_per_m2": 0.035, "asymmetry": 0.27, "isotope": "9Be", "quadrupole_coupling_size_MHz": 0.045, "highest_NQR_line_MHz": 0.023}, "S1": {"Vzz_1e21_V_per_m2": 1.4, "asymmetry": 0.92, "Vzz_axis": "at 75° to its shortest bond (to Be)", "isotope": "33S", "quadrupole_coupling_size_MHz": 2.35, "highest_NQR_line_MHz": 1.33}, "S2": {"Vzz_1e21_V_per_m2": -1.04, "asymmetry": 0.86, "Vzz_axis": "at 22° to its shortest bond (to Be)", "isotope": "33S", "quadrupole_coupling_size_MHz": 1.74, "highest_NQR_line_MHz": 0.974}}}, "ground_state": {"method": "r²SCAN", "program": "dft", "energy_above_hull_meV_per_atom": 31, "magnetic_order": "none"}, "notes_on_the_results": {"notes": ["By Löwdin's projections, S1's p orbital along the axis of Vzz holds 1.64 electrons, and the two across it 1.61 each on average; S2's p orbital along the axis of Vzz holds 1.51 electrons, and the two across it 1.67 each on average. These counts move charge from anions to cations, so they compare only between sites with like neighbours, and to about 0.03 electron. In our tests an imbalance of under 0.2 electron followed the gradient poorly.", "Where the asymmetry is near 1, Vzz's sign and axis say little."]}, "run_times": {"this_property": ["r²SCAN single point with electric field gradients (16 atoms, 120 k-points): 16 s on 4 vCPUs (AMD EPYC).", "r²SCAN single point (16 atoms, 120 k-points): 26 s on 4 vCPUs (AMD EPYC).", "Together these used 2.8 vCPU-minutes."]}}